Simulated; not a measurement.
{"formula": "InGeSe", "space_group": "R-3m", "property": "point defect", "of": {"defect": "Se vacancy"}, "method": {"name": "HSE06 supercell at one k-point, with the atoms held where r²SCAN+rVV10 left them after a search in PBEsol, and corrected for its size", "program": "VASP 6.6.1, with our DFT code for the band gap and the permittivities, and pydefect 0.10.1 for the correction", "known_error": "Seven anion vacancies' levels were 0.5 eV from measured ones on average."}, "caution": "Some of these results are doubtful; see the notes after them.", "structure": {"cell": {"a": 4.016, "c": 35.146}, "sites": [["In", "6c", 0, 0, 0.2529], ["Ge", "6c", 0, 0, 0.1784], ["Se", "6c", 0, 0, 0.3779]], "relaxed_in": "r²SCAN+rVV10", "starting_structure": "a calculated one from the Alexandria database"}, "values": {"host_band_gap_eV": 0.75, "stable_charges": [0], "transition_levels": []}, "ground_state": {"method": "r²SCAN+rVV10", "program": "our DFT code", "energy_above_hull_meV_per_atom": 6, "magnetic_order": "none"}, "notes_on_the_results": {"notes": ["Charges from +2 to −2 were calculated, in a supercell of 48 atoms whose images lie 10.6 Å apart. There, at one mean-value k-point, away from Γ, VASP relaxed 15 defect structures with PBEsol, and then, with r²SCAN+rVV10, the best at each charge that the defect held. A relaxation stops, often at its first step in the second functional, once it is predicted to gain under 4 meV more in the first or 8 meV in the second, and that gain is counted. One that runs out of steps may have up to 50 meV left. The size correction (after Kumagai and Oba) uses a static permittivity of 8.6 to 12.0 by axis, from our DFT code's perturbation theory with r²SCAN. That functional gives this crystal a direct gap of only 0.43 eV, so the permittivity is a rough one, from a coarse k-mesh that avoids the points of high symmetry.", "VASP then ran HSE06 on four of the defect's structures and on the perfect cell, with the atoms held. Those are the states that were stable in r²SCAN or might become so, and the hybrid hasn't tested any other charge. The valence-band top is the perfect cell's highest level, moved by r²SCAN's step from its k-point to the true top, and the gap of 0.7 eV is HSE06's by our DFT code.", "The defect is neutral at every Fermi level, with no level found in the gap. No positive state was found to be stable in the gap (though the crossing (+1/0) lies only 0.19 eV inside the valence band). No negative state was found to be stable in the gap (though the crossing (0/−1) lies only 0.11 eV inside the conduction band).", "Counting from the valence-band top, the study from r²SCAN+rVV10's energies, in the same gap, has (0/−1) at 0.73 eV.", "At a charge of 0, its 3 nearest In (at first 2.64 Å away) move about 0.3 Å inwards.", "The remaining notes are on the crystal's structure and ground state.", "In r²SCAN+rVV10, a gap as narrow as this crystal's is often half the real one, or less."]}, "run_times": {"this_property": ["Our DFT code, r²SCAN single point, 2 runs (6 atoms): 4 s (100 k-points) and 13 s (338 k-points) on 4 vCPUs.", "Our DFT code, r²SCAN single point with band energies, 3 runs (6 atoms): from 6 s (98 k-points, bands at 4 k-points) to 8 s (169 k-points, bands at 88 k-points) on 4 vCPUs, summing to 21 s.", "Our DFT code, HSE06 single point (6 atoms, 98 k-points): 21 s on 16 vCPUs (AMD EPYC).", "Our DFT code, r²SCAN DFPT permittivity and Born charges with their ground state (6 atoms, 64 k-points): 5.1 min on 4 vCPUs (AMD EPYC).", "Our DFT code, r²SCAN DFPT Γ-point phonons with their ground state (6 atoms, 64 k-points): 9.5 min on 4 vCPUs (AMD EPYC).", "pydefect, finite-size charge corrections, 19 runs: 2 to 4 s each on 4 vCPUs, summing to 44 s.", "Its runs, timed or not, include those on the perfect crystal, and the semilocal search for the defect's structures."]}}